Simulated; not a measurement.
{"formula": "Sr3NiRh2O9", "space_group": "P-3m1", "property": "Bader charges", "method": {"name": "r²SCAN+U (U = 2.4 eV on Ni), with Bader's analysis of the density", "program": "our DFT code", "known_error": "In our tests on over 100 crystals, our DFT code's and VASP's mean charges of an element differed by 0.01 e in the median, and by about 0.3 e at most, in perchlorates, where our DFT code's match a calculation with all the electrons."}, "notes": ["A Bader charge is not an oxidation state: in a salt it's usually smaller, and in an alloy it also counts how the atoms share the space.", "Our own script averages the atoms' charges, and gives any maximum of the density on a bond between two like atoms of a non-metal or metalloid to those atoms.", "Electrons between the atoms, as in an electride, count as an atom's unless the density has a maximum there.", "The remaining notes are on the crystal's structure and ground state.", "r²SCAN+U can choose the wrong magnetic order, or give one to a crystal that really has none."], "caution": "The crystal's structure or ground state is in some doubt; see the notes after the results.", "structure": {"cell": {"a": 5.543, "c": 6.809}, "sites": [["Sr", "1a", 0, 0, 0], ["Sr", "2d", "1/3", "2/3", 0.3421], ["Ni", "1b", 0, 0, 0.5], ["Rh", "2d", "1/3", "2/3", 0.8317], ["O", "3e", 0.5, 0, 0], ["O", "6i", 0.1701, 0.8299, 0.6715]], "relaxed_in": "r²SCAN+U (U = 2.4 eV on Ni)", "starting_structure": "a calculated one from the Alexandria database"}, "values": {"mean_charges_e": {"Sr": 1.65, "Ni": 1.43, "Rh": 1.83, "O": -1.11}, "mean_basin_volumes_Å3": {"Sr": 15.7, "Ni": 7.9, "Rh": 9.7, "O": 11.9}}, "ground_state": {"method": "r²SCAN+U", "program": "our DFT code", "energy_above_hull_meV_per_atom": 6, "magnetic_order": "ferromagnetic"}, "notes_on_the_results": {"notes": ["The remaining notes are on the crystal's structure and ground state.", "The Rh ions lie on a symmetry axis and, by a rough count from the net moment, may have their d level partly filled, and no run started from a Jahn–Teller distortion that alternates from ion to ion. So r²SCAN+U could have missed a gap that needs such a distortion, or an order of the orbitals or charges.", "The crystal comes out as a metal with its U, which suits insulators: a U favours moments, and an order of charges or orbitals that would open a gap can be missed.", "The ground state leaves out spin–orbit coupling, which is strong on Rh, and can change or remove the moments, and with them the order and any gap."]}, "run_times": {"this_property": ["Our DFT code, r²SCAN+U single point with Bader charges (15 atoms, 1,152 k-points, spin-polarised): 57 s on 16 vCPUs (AMD EPYC)."]}}